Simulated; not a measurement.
{"material": "W₂B on F-terminated diamond(110)", "family": "contacts to diamond", "design": {"semiconductor": "diamond", "face": "(110)", "contact": "W2B", "termination": "F"}, "name": "W₂B on F-terminated diamond(110)", "semiconductor": "diamond", "semiconductor_face": "(110)", "contact": "W2B", "contact_structure": "relaxed from COD 1511333", "contact_space_group": "I4/mcm", "spin": "none, so any magnetic order is left out", "terminating_element": "F", "segregated_element": null, "method": "Periodic cells of alternating semiconductor and contact, each with two interfaces and its own orientation of the contact, which takes the strain. The learned potential PET-MAD chose each cell's endings and arrangement. Our DFT code then relaxed all but the semiconductor's middle in r²SCAN (PAW, 480 eV). A barrier joins r²SCAN's Fermi level to the bulk's HSE06 band edges through the electrostatic potential in that middle, with spin–orbit coupling in the valence edge. It and the interface energy are means of the cell's two interfaces. The interface energy is against the bulk semiconductor and the strained contact, whose strain energy is the learned potential's, at the chemical potentials given, which are in the middle of any range that is left free, and against the pure element for any added atoms. That with no reservoir has each cell at the potentials that favour it least, of those that the two crystals allow. A relaxation has settled once its forces are under 0.12 eV/Å and the next step promises under 0.03 eV, or once they are under 0.35 eV/Å and two steps have gained under 0.03 eV.", "check_against_measurements": {"summary": "This method failed its comparison with measurements on such contacts. Against published hole barriers of 38 contacts on bare or terminated diamond, it was 0.62 eV off (root mean square), and 0.31 eV too high on average. The difference between two contacts or terminations was 0.66 eV off, which ties with the 0.67 eV of predicting none. Compounds and interface energies are unchecked. That comparison came before terminated faces were made to keep their order, and a rerun of most of those cases was no better. The calculated gap is 5.30 eV, against a measured 5.47 (as quoted by Baumann and Nemanich, Journal of Applied Physics 83, 2072, 1998). So these values are this method's, and aren't known to be a real contact's.", "properties": {}}, "notes": ["with one cell, the barrier is that of the arrangement found, and another search could give a different one", "the interface energy includes the added atoms' binding, against their own gas or crystal, so it can be negative", "every interface is clean and at 0 K; the search lets the outer 3 to 4 Å of each crystal mix, which for a reactive metal can take up most or all of the contact, as that may be only 11 Å thick", "the search is short and can miss the lowest arrangement, and the barriers have no image lowering or band bending", "the k-mesh is shifted to leave out the zone's centre, so states at a band's very edge aren't sampled; a negative barrier means that the Fermi level lies in the band, and its size is rough", "VASP supplied the band edges' small steps from the k-mesh to the true extrema, and the spin–orbit shift", "each face has one terminating atom for each of its outer atoms, and the search favoured arrangements that keep that layer on it under the contact"], "caution": "Some of these results are doubtful; see the notes after them.", "electron_barrier_eV": 1.48, "hole_barrier_eV": 3.82, "hse06_band_gap_eV": 5.3, "interface_energy_J_per_m2": -2.03, "interface_energy_with_no_reservoir_J_per_m2": -1.94, "values_are": "means over the cells", "cells_without_a_result": 0, "barrier_standard_error_eV": 0.74, "barrier_standard_error_is": "from the difference between a cell's two interfaces", "chemical_potentials_against_the_elements_eV": {"C": 0.0, "W": -0.2, "B": -0.4}, "cells": [{"contact_face": "(100)", "contact_strains_percent": [5.8, -3.9], "area_angstrom2": 53.8, "formula": "C180B20F24W37", "electron_barrier_eV": 1.48, "hole_barrier_eV": 3.82, "interface_energy_J_per_m2": -2.03, "rough_electron_barriers_at_the_semiconductors_upper_and_lower_faces_from_the_field_in_its_middle_eV": [2.22, 0.74], "k_mesh": [6, 4, 1], "largest_force_eV_per_angstrom": 0.224, "relaxation_settled": false, "thickest_mixed_layer_angstrom": 0.0, "contact_atoms": 57, "contact_atoms_over_3.6_angstrom_from_the_semiconductors": 57, "structure_from_the_learned_potential": {"lattice_angstrom": [[5.035, 0.0, 0.0], [0.0, 10.682, 0.0], [1.243, -2.882, 36.562]], "species": ["W", "W", "W", "W", "W", "W", "W", "W", "B", "B", "B", "B", "W", "W", "F", "F", "F", "F", "F", "F", "F", "F", "F", "F", "F", "F", "C", "C", "C", "C", "C", "C", "C", "C", "C", "C", "C", "C", "C", "C", "C", "C", "C", "C", "C", "C", "C", "C", "C", "C", "C", "C", "C", "C", "C", "C", "C", "C", "C", "C", "C", "C", "C", "C", "C", "C", "C", "C", "C", "C", "C", "C", "C", "C", "C", "C", "C", "C", "C", "C", "C", "C", "C", "C", "C", "C", "C", "C", "C", "C", "C", "C", "C", "C", "C", "C", "C", "C", "C", "C", "C", "C", "C", "C", "C", "C", "C", "C", "C", "C", "C", "C", "C", "C", "C", "C", "C", "C", "C", "C", "C", "C", "C", "C", "C", "C", "C", "C", "C", "C", "C", "C", "C", "C", "C", "C", "C", "C", "C", "C", "C", "C", "C", "C", "C", "C", "C", "C", "C", "C", "C", "C", "C", "C", "C", "C", "C", "C", "C", "C", "C", "C", "C", "C", "C", "C", "C", "C", "C", "C", "C", "C", "C", "C", "C", "C", "C", "C", "C", "C", "C", "C", "C", "C", "C", "C", "C", "C", "C", "C", "C", "C", "C", "C", "C", "C", "C", "C", "C", "C", "C", "C", "C", "C", "C", "C", "F", "F", "F", "F", "F", "F", "F", "F", "F", "F", "F", "F", "W", "W", "W", "B", "B", "B", "B", "W", "W", "W", "W", "W", "W", "W", "W", "B", "B", "B", "B", "W", "W", "W", "W", "W", "W", "W", "W", "B", "B", "B", "B", "W", "W", "W", "W", "W", "W", "W", "W", "B", "B", "B", "B"], "cartesian_positions_angstrom": [[3.784, 3.436, -13.932], [1.266, 7.019, -13.936], [1.265, 1.588, -13.904], [3.782, 8.848, -13.874], [1.264, 9.569, -13.074], [3.784, 0.956, -12.988], [1.267, 4.456, -12.957], [3.782, 6.017, -12.914], [2.297, 2.566, -12.239], [4.832, 7.912, -12.228], [0.236, 2.565, -12.234], [2.732, 7.909, -12.227], [1.261, 6.685, -11.366], [3.782, 3.744, -11.341], [-0.003, 3.134, -9.461], [2.526, 3.136, -9.452], [5.002, 6.691, -9.415], [2.522, 6.688, -9.418], [0.01, 10.264, -9.415], [2.514, 10.258, -9.414], [1.257, 8.537, -9.361], [3.792, 4.986, -9.353], [1.274, 4.981, -9.352], [3.779, 8.549, -9.341], [1.248, 1.435, -9.321], [3.775, 1.418, -9.344], [-0.002, 0.037, -8.133], [2.515, 0.038, -8.134], [-0.001, 3.594, -8.133], [2.526, 3.596, -8.13], [1.26, 4.426, -8.101], [3.777, 8.004, -8.11], [1.258, 7.992, -8.112], [0.002, 7.17, -8.101], [2.521, 7.173, -8.104], [3.78, 4.42, -8.088], [3.775, 0.867, -8.11], [1.252, 0.865, -8.094], [5.027, 2.654, -6.935], [5.041, 6.217, -6.921], [2.518, 9.788, -6.928], [2.518, 2.653, -6.928], [0.005, 9.79, -6.924], [2.52, 6.213, -6.924], [1.262, 5.352, -6.908], [3.783, 5.361, -6.912], [1.263, 8.924, -6.916], [3.783, 8.926, -6.908], [1.251, 1.797, -6.912], [3.776, 1.791, -6.918], [2.52, 3.559, -5.66], [2.52, 0.007, -5.66], [5.033, 0.008, -5.659], [5.032, 3.558, -5.662], [5.041, 7.124, -5.657], [3.779, 8.012, -5.66], [2.518, 7.123, -5.659], [1.262, 8.017, -5.662], [3.777, 0.895, -5.66], [3.774, 4.443, -5.658], [1.258, 4.438, -5.658], [1.258, 0.888, -5.657], [2.519, 9.793, -4.41], [5.035, 2.666, -4.407], [2.518, 6.225, -4.406], [1.257, 1.781, -4.404], [3.778, 8.908, -4.405], [2.519, 2.665, -4.4], [3.777, 5.339, -4.405], [1.261, 8.909, -4.406], [0.004, 9.794, -4.407], [3.779, 1.781, -4.4], [1.259, 5.337, -4.408], [5.036, 6.226, -4.402], [0.0, 7.121, -3.147], [3.777, 4.451, -3.147], [0.0, 0.0, -3.147], [3.777, 8.011, -3.147], [0.0, 3.561, -3.147], [3.777, 0.89, -3.147], [2.518, 7.121, -3.147], [1.259, 4.451, -3.147], [2.518, 0.0, -3.147], [1.259, 8.011, -3.147], [2.518, 3.561, -3.147], [1.259, 0.89, -3.147], [1.259, 8.902, -1.888], [0.0, 6.231, -1.888], [1.259, 1.78, -1.888], [0.0, 9.792, -1.888], [1.259, 5.341, -1.888], [0.0, 2.67, -1.888], [3.777, 8.902, -1.888], [2.518, 6.231, -1.888], [3.777, 1.78, -1.888], [2.518, 9.792, -1.888], [3.777, 5.341, -1.888], [2.518, 2.67, -1.888], [2.518, 0.0, -0.629], [1.259, 8.011, -0.629], [2.518, 3.561, -0.629], [1.259, 0.89, -0.629], [2.518, 7.121, -0.629], [1.259, 4.451, -0.629], [0.0, 0.0, -0.629], [3.777, 8.011, -0.629], [0.0, 3.561, -0.629], [3.777, 0.89, -0.629], [0.0, 7.121, -0.629], [3.777, 4.451, -0.629], [3.777, 1.78, 0.629], [2.518, 9.792, 0.629], [3.777, 5.341, 0.629], [2.518, 2.67, 0.629], [3.777, 8.902, 0.629], [2.518, 6.231, 0.629], [1.259, 1.78, 0.629], [0.0, 9.792, 0.629], [1.259, 5.341, 0.629], [0.0, 2.67, 0.629], [1.259, 8.902, 0.629], [0.0, 6.231, 0.629], [0.0, 3.561, 1.888], [3.777, 0.89, 1.888], [0.0, 7.121, 1.888], [3.777, 4.451, 1.888], [0.0, 0.0, 1.888], [3.777, 8.011, 1.888], [2.518, 3.561, 1.888], [1.259, 0.89, 1.888], [2.518, 7.121, 1.888], [1.259, 4.451, 1.888], [2.518, 0.0, 1.888], [1.259, 8.011, 1.888], [1.259, 5.341, 3.147], [0.0, 2.67, 3.147], [1.259, 8.902, 3.147], [0.0, 6.231, 3.147], [1.259, 1.78, 3.147], [0.0, 9.792, 3.147], [3.777, 5.341, 3.147], [2.518, 2.67, 3.147], [3.777, 8.902, 3.147], [2.518, 6.231, 3.147], [3.777, 1.78, 3.147], [2.518, 9.792, 3.147], [3.779, 0.892, 4.411], [2.522, 0.003, 4.399], [2.523, 7.122, 4.408], [0.0, 7.122, 4.402], [1.263, 4.451, 4.41], [2.522, 3.56, 4.408], [0.003, 0.003, 4.406], [1.262, 8.003, 4.403], [3.779, 8.008, 4.41], [0.004, 3.563, 4.406], [3.78, 4.449, 4.405], [1.262, 0.891, 4.404], [2.519, 9.789, 5.653], [1.26, 8.896, 5.664], [0.005, 2.673, 5.663], [3.785, 1.788, 5.664], [0.002, 9.788, 5.657], [0.008, 6.234, 5.662], [2.522, 6.229, 5.662], [2.527, 2.674, 5.667], [3.779, 8.902, 5.666], [1.266, 1.785, 5.666], [1.265, 5.342, 5.672], [3.783, 5.346, 5.664], [2.526, 10.675, 6.908], [0.011, -0.004, 6.907], [0.006, 3.568, 6.912], [2.525, 3.569, 6.921], [1.269, 0.886, 6.919], [3.786, 0.892, 6.919], [0.007, 7.125, 6.922], [2.525, 7.118, 6.918], [3.78, 8.008, 6.929], [3.785, 4.458, 6.927], [1.263, 4.455, 6.932], [1.27, 8.01, 6.93], [0.016, 2.665, 8.154], [2.528, 9.773, 8.158], [2.523, 2.662, 8.165], [0.011, 9.78, 8.161], [2.526, 6.23, 8.178], [0.003, 6.232, 8.179], [1.266, 1.797, 8.181], [3.79, 1.807, 8.192], [3.788, 8.916, 8.202], [3.783, 5.365, 8.202], [1.263, 5.365, 8.208], [1.268, 8.918, 8.2], [2.534, 0.013, 9.332], [0.012, 0.032, 9.327], [5.054, 3.586, 9.334], [2.529, 3.585, 9.352], [1.281, 0.839, 9.362], [3.782, 0.841, 9.367], [0.008, 7.15, 9.376], [2.525, 7.138, 9.383], [3.785, 7.969, 9.414], [1.272, 4.412, 9.408], [3.794, 4.402, 9.396], [1.266, 7.972, 9.411], [2.525, 10.057, 10.525], [5.047, 10.079, 10.536], [0.013, 2.938, 10.547], [-0.002, 6.513, 10.572], [2.543, 2.95, 10.563], [2.542, 6.489, 10.567], [1.238, 1.228, 10.729], [3.8, 1.222, 10.731], [1.251, 4.793, 10.766], [3.797, 4.776, 10.758], [3.778, 8.363, 10.781], [1.268, 8.356, 10.781], [2.516, 1.511, 12.64], [-0.003, 3.948, 12.724], [5.027, 8.958, 12.749], [3.44, 10.409, 13.46], [1.576, 10.412, 13.468], [1.471, 5.143, 13.634], [3.557, 5.142, 13.635], [-0.005, 1.535, 14.14], [-0.003, 6.834, 14.246], [2.515, 8.552, 14.398], [2.513, 3.265, 14.399], [-0.004, 9.615, 15.154], [2.514, 6.059, 15.324], [-0.005, 4.209, 15.282], [2.515, 0.679, 15.344], [1.014, 7.743, 16.166], [1.053, 2.381, 16.161], [4.01, 7.743, 16.167], [3.971, 2.382, 16.162], [-0.006, 5.942, 17.209], [-0.004, 0.59, 17.18], [2.513, 4.122, 17.128], [2.513, 9.422, 17.051], [2.512, 6.863, 17.989], [2.512, 1.534, 17.97], [-0.006, 8.693, 18.049], [-0.005, 3.323, 18.058], [3.65, 5.057, 18.979], [3.568, 10.394, 18.946], [1.371, 5.058, 18.98], [1.454, 10.395, 18.946], [2.512, 3.262, 19.939], [2.512, 8.577, 19.954], [-0.005, 1.434, 19.861], [-0.005, 6.789, 19.879], [-0.007, 4.156, 20.789], [-0.006, 9.523, 20.69], [2.512, 6.019, 20.821], [2.511, 0.64, 20.833], [1.176, 2.371, 21.734], [1.075, 7.744, 21.766], [3.84, 2.371, 21.734], [3.942, 7.746, 21.767]]}, "structure_relaxed_in_r2scan": {"lattice_angstrom": [[5.035, 0.0, 0.0], [0.0, 10.682, 0.0], [1.28, -3.244, 38.49]], "species": ["W", "W", "W", "W", "W", "W", "W", "W", "B", "B", "B", "B", "W", "W", "F", "F", "F", "F", "F", "F", "F", "F", "F", "F", "F", "F", "C", "C", "C", "C", "C", "C", "C", "C", "C", "C", "C", "C", "C", "C", "C", "C", "C", "C", "C", "C", "C", "C", "C", "C", "C", "C", "C", "C", "C", "C", "C", "C", "C", "C", "C", "C", "C", "C", "C", "C", "C", "C", "C", "C", "C", "C", "C", "C", "C", "C", "C", "C", "C", "C", "C", "C", "C", "C", "C", "C", "C", "C", "C", "C", "C", "C", "C", "C", "C", "C", "C", "C", "C", "C", "C", "C", "C", "C", "C", "C", "C", "C", "C", "C", "C", "C", "C", "C", "C", "C", "C", "C", "C", "C", "C", "C", "C", "C", "C", "C", "C", "C", "C", "C", "C", "C", "C", "C", "C", "C", "C", "C", "C", "C", "C", "C", "C", "C", "C", "C", "C", "C", "C", "C", "C", "C", "C", "C", "C", "C", "C", "C", "C", "C", "C", "C", "C", "C", "C", "C", "C", "C", "C", "C", "C", "C", "C", "C", "C", "C", "C", "C", "C", "C", "C", "C", "C", "C", "C", "C", "C", "C", "C", "C", "C", "C", "C", "C", "C", "C", "C", "C", "C", "C", "C", "C", "C", "C", "C", "C", "F", "F", "F", "F", "F", "F", "F", "F", "F", "F", "F", "F", "W", "W", "W", "B", "B", "B", "B", "W", "W", "W", "W", "W", "W", "W", "W", "B", "B", "B", "B", "W", "W", "W", "W", "W", "W", "W", "W", "B", "B", "B", "B", "W", "W", "W", "W", "W", "W", "W", "W", "B", "B", "B", "B"], "cartesian_positions_angstrom": [[3.772, 3.496, -14.616], [1.254, 7.081, -14.6], [1.254, 1.639, -14.548], [3.772, 8.948, -14.573], [1.254, 9.585, -13.712], [3.772, 0.947, -13.759], [1.254, 4.486, -13.6], [3.772, 6.079, -13.636], [2.272, 2.582, -12.861], [4.759, 7.987, -12.858], [0.237, 2.582, -12.861], [2.784, 7.987, -12.858], [1.254, 6.683, -12.116], [3.773, 3.908, -12.119], [-0.0, 3.116, -9.392], [2.524, 3.109, -9.393], [5.037, 6.683, -9.396], [2.525, 6.674, -9.393], [0.001, 10.242, -9.39], [2.52, 10.237, -9.385], [1.248, 8.523, -9.349], [3.774, 4.971, -9.342], [1.254, 4.962, -9.339], [3.772, 8.52, -9.346], [1.254, 1.411, -9.342], [3.781, 1.407, -9.345], [-0.0, 0.036, -8.132], [2.518, 0.034, -8.129], [-0.001, 3.59, -8.123], [2.518, 3.588, -8.125], [1.259, 4.422, -8.105], [3.775, 7.991, -8.114], [1.257, 7.99, -8.115], [-0.002, 7.157, -8.122], [2.516, 7.155, -8.123], [3.776, 4.422, -8.106], [3.776, 0.87, -8.116], [1.259, 0.869, -8.116], [5.036, 2.654, -6.925], [5.036, 6.218, -6.925], [2.516, 9.782, -6.928], [2.516, 2.653, -6.926], [-0.002, 9.782, -6.931], [2.518, 6.218, -6.926], [1.259, 5.352, -6.916], [3.777, 5.353, -6.919], [1.257, 8.917, -6.919], [3.775, 8.918, -6.917], [1.258, 1.788, -6.917], [3.777, 1.791, -6.918], [2.521, 3.563, -5.667], [2.516, 0.002, -5.666], [5.034, -0.001, -5.666], [5.034, 3.562, -5.664], [5.035, 7.124, -5.663], [3.776, 8.012, -5.663], [2.517, 7.124, -5.665], [1.258, 8.012, -5.663], [3.776, 0.89, -5.662], [3.779, 4.454, -5.66], [1.26, 4.448, -5.661], [1.256, 0.89, -5.66], [2.517, 9.793, -4.408], [5.035, 2.669, -4.406], [2.518, 6.231, -4.406], [1.26, 1.78, -4.404], [3.775, 8.902, -4.405], [2.517, 2.672, -4.408], [3.778, 5.343, -4.403], [1.258, 8.902, -4.406], [-0.001, 9.791, -4.406], [3.775, 1.78, -4.405], [1.261, 5.339, -4.406], [5.038, 6.23, -4.405], [0.0, 7.121, -3.147], [3.777, 4.451, -3.147], [0.0, 0.0, -3.147], [3.777, 8.011, -3.147], [0.0, 3.561, -3.147], [3.777, 0.89, -3.147], [2.518, 7.121, -3.147], [1.259, 4.451, -3.147], [2.518, 0.0, -3.147], [1.259, 8.011, -3.147], [2.518, 3.561, -3.147], [1.259, 0.89, -3.147], [1.259, 8.902, -1.888], [0.0, 6.231, -1.888], [1.259, 1.78, -1.888], [0.0, 9.792, -1.888], [1.259, 5.341, -1.888], [0.0, 2.67, -1.888], [3.777, 8.902, -1.888], [2.518, 6.231, -1.888], [3.777, 1.78, -1.888], [2.518, 9.792, -1.888], [3.777, 5.341, -1.888], [2.518, 2.67, -1.888], [2.518, 0.0, -0.629], [1.259, 8.011, -0.629], [2.518, 3.561, -0.629], [1.259, 0.89, -0.629], [2.518, 7.121, -0.629], [1.259, 4.451, -0.629], [0.0, 0.0, -0.629], [3.777, 8.011, -0.629], [0.0, 3.561, -0.629], [3.777, 0.89, -0.629], [0.0, 7.121, -0.629], [3.777, 4.451, -0.629], [3.777, 1.78, 0.629], [2.518, 9.792, 0.629], [3.777, 5.341, 0.629], [2.518, 2.67, 0.629], [3.777, 8.902, 0.629], [2.518, 6.231, 0.629], [1.259, 1.78, 0.629], [0.0, 9.792, 0.629], [1.259, 5.341, 0.629], [0.0, 2.67, 0.629], [1.259, 8.902, 0.629], [0.0, 6.231, 0.629], [0.0, 3.561, 1.888], [3.777, 0.89, 1.888], [0.0, 7.121, 1.888], [3.777, 4.451, 1.888], [0.0, 0.0, 1.888], [3.777, 8.011, 1.888], [2.518, 3.561, 1.888], [1.259, 0.89, 1.888], [2.518, 7.121, 1.888], [1.259, 4.451, 1.888], [2.518, 0.0, 1.888], [1.259, 8.011, 1.888], [1.259, 5.341, 3.147], [0.0, 2.67, 3.147], [1.259, 8.902, 3.147], [0.0, 6.231, 3.147], [1.259, 1.78, 3.147], [0.0, 9.792, 3.147], [3.777, 5.341, 3.147], [2.518, 2.67, 3.147], [3.777, 8.902, 3.147], [2.518, 6.231, 3.147], [3.777, 1.78, 3.147], [2.518, 9.792, 3.147], [3.776, 0.887, 4.391], [2.517, -0.004, 4.405], [2.518, 7.122, 4.415], [0.0, 7.126, 4.412], [1.258, 4.459, 4.41], [2.517, 3.569, 4.399], [-0.001, -0.005, 4.406], [1.26, 8.011, 4.414], [3.776, 8.011, 4.414], [-0.0, 3.568, 4.4], [3.777, 4.459, 4.41], [1.258, 0.887, 4.392], [2.518, 9.783, 5.674], [1.26, 8.895, 5.68], [-0.002, 2.671, 5.638], [3.774, 1.777, 5.629], [0.001, 9.781, 5.676], [0.002, 6.244, 5.683], [2.519, 6.238, 5.684], [2.518, 2.675, 5.64], [3.776, 8.896, 5.678], [1.26, 1.78, 5.63], [1.258, 5.352, 5.682], [3.78, 5.354, 5.681], [2.517, 10.69, 6.922], [-0.0, 0.008, 6.924], [-0.0, 3.563, 6.897], [2.517, 3.563, 6.901], [1.258, 0.891, 6.868], [3.777, 0.89, 6.87], [0.002, 7.12, 6.966], [2.519, 7.122, 6.962], [3.778, 8.02, 6.954], [3.776, 4.452, 6.93], [1.259, 4.451, 6.932], [1.26, 8.02, 6.956], [0.0, 2.642, 8.102], [2.518, 9.821, 8.229], [2.517, 2.644, 8.106], [-0.002, 9.819, 8.23], [2.518, 6.207, 8.241], [0.0, 6.202, 8.244], [1.26, 1.773, 8.098], [3.775, 1.774, 8.099], [3.776, 8.951, 8.222], [3.774, 5.319, 8.244], [1.262, 5.32, 8.244], [1.259, 8.953, 8.221], [2.515, 0.273, 9.546], [0.0, 0.269, 9.557], [5.037, 3.466, 9.359], [2.519, 3.47, 9.359], [1.255, 0.916, 9.264], [3.778, 0.915, 9.264], [0.003, 7.169, 9.433], [2.52, 7.172, 9.433], [3.78, 8.018, 9.408], [1.259, 4.312, 9.434], [3.78, 4.311, 9.436], [1.26, 8.02, 9.408], [2.512, 10.549, 10.854], [5.036, 10.53, 10.856], [-0.001, 2.708, 10.488], [0.002, 6.629, 10.676], [2.527, 2.72, 10.488], [2.523, 6.632, 10.673], [1.271, 2.309, 12.588], [3.775, 2.336, 12.585], [1.252, 4.778, 10.709], [3.777, 4.773, 10.712], [3.784, 8.655, 10.6], [1.252, 8.657, 10.599], [2.538, 1.29, 13.875], [0.017, 3.239, 13.975], [5.052, 8.68, 14.038], [3.479, 10.099, 14.687], [1.595, 10.094, 14.689], [1.48, 4.68, 14.84], [3.592, 4.681, 14.84], [0.023, 1.089, 15.503], [0.018, 6.448, 15.49], [2.535, 8.201, 15.634], [2.537, 2.884, 15.71], [0.017, 9.188, 16.46], [2.536, 5.682, 16.508], [0.018, 3.775, 16.544], [2.536, 0.292, 16.588], [1.098, 7.344, 17.399], [1.197, 2.007, 17.461], [3.974, 7.344, 17.398], [3.875, 2.006, 17.459], [0.017, 5.58, 18.415], [0.018, 0.236, 18.446], [2.535, 3.793, 18.414], [2.536, 9.048, 18.324], [2.535, 6.444, 19.233], [2.535, 1.12, 19.271], [0.017, 8.284, 19.257], [0.017, 2.905, 19.306], [3.844, 4.689, 20.226], [3.753, 10.029, 20.21], [1.226, 4.689, 20.226], [1.318, 10.029, 20.209], [2.535, 2.938, 21.143], [2.535, 8.266, 21.14], [0.017, 1.112, 21.179], [0.017, 6.473, 21.174], [0.017, 3.776, 22.098], [0.017, 9.082, 22.027], [2.535, 5.593, 21.978], [2.535, 0.235, 22.055], [1.319, 2.019, 22.996], [1.356, 7.355, 22.991], [3.751, 2.019, 22.996], [3.714, 7.356, 22.991]]}}], "notes_on_the_results": {"notes": ["in cell 1 some or most of the terminating atoms have left the carbon, so the face is no longer as it's named", "the relaxation of cell 1 stopped before it had settled, so those values aren't a fully relaxed interface's", "the search could add or remove atoms at the chemical potentials given, as if from a reservoir, and the interface energy includes what that gained; had the two crystals been their only source, with pure elements left over, the same cells would give −1.94 J/m², or less if those elements reacted in turn"]}, "run_times": ["structure search with the learned potential PET-MAD (261 atoms): 2,541 s on 16 vCPUs (AMD EPYC).", "r²SCAN relaxation in our DFT code (261 atoms): 1,297 s on 16 vCPUs (AMD EPYC).", "r²SCAN single point in our DFT code (261 atoms): 1,702 s on 16 vCPUs (AMD EPYC)."]}